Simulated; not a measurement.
{"formula": "Y11Mn12C18", "space_group": "I-43m", "property": "relaxed structure and formation energy", "method": {"name": "r²SCAN", "program": "dft", "known_error": "On magnetic metals in our tests, it missed measured formation enthalpies by 0.08 eV per atom and volumes by 2% on average. Its competing phases and elements may have used any of our builds. Put on one zero, their energies agreed within 0.13 meV per atom in nine of ten, but about one magnetic run in fifty ended in another state."}, "notes": ["A learned potential took the relaxation's first steps, and DFT finished it. No distortion of lower symmetry was looked for, except any that an order of spins or orbitals brings, so the crystal may be unstable against one.", "In our tests the cohesive energies of 22 transition metals missed by 0.4 eV per atom on average, and a compound carries its elements' errors in proportion.", "The states at the Fermi level are averaged over about 0.1 eV.", "A label such as Y1 counts that element's sites, in the structure's order.", "The formation energy is relative to hcp Y (ferromagnetic in r²SCAN, unlike the real metal; the moments lower that metal by about 40 meV per Y atom), antiferromagnetic δ-Mn (lower in r²SCAN than its usual form) and graphite.", "Our list of phases has no other structure of this formula, so none was compared.", "r²SCAN can give a metal moments that are too large, or that the real one lacks, and can choose the wrong order."], "caution": "Some of these results are doubtful; see the notes after them.", "values": {"formation_energy_eV_per_atom": -0.372, "energy_above_hull_meV_per_atom": 0, "cohesive_energy_eV_per_atom": 5.76, "band_gap_eV": 0.0, "states_at_fermi_level_per_eV_per_atom": 0.22, "unenhanced_sommerfeld_coefficient_mJ_per_K2_per_mol_of_atoms": 0.51, "density_g_per_cm3": 5.75, "volume_Å3_per_atom": 13.05, "magnetic_order": "ferrimagnetic", "kind_of_order_is_decided_in_this_method": false, "net_moment_μB_per_formula_unit": 3.06, "dimensions_of_bonding": 3, "is_polar": false, "nearest_neighbours_Å": {"C–C": 1.4, "Mn–C": 1.86, "Y–C": 2.52, "Y–Mn": 2.98}, "neighbours": {"Y1": "12 Mn at 2.98 Å and 4 Y at 3.64 Å", "Y2": "6 C (3 at 2.61 and 3 at 2.67 Å), 9 Mn (3 at 3.12 and 6 at 3.25 Å) and 7 Y (1 at 3.64 and 6 at 3.70 Å) [YC₆ octahedron, angles 72 to 110°]", "Y3": "8 C (4 at 2.52 and 4 at 2.65 Å), 4 Mn at 3.05 Å and 8 Y (4 at 3.62 and 4 at 3.70 Å)", "Mn": "3 C (2 at 1.86 and 1 at 2.03 Å), 3 Mn (1 at 2.31 and 2 at 2.73 Å) and 6 Y at 2.98 to 3.25 Å", "C1": "1 C at 1.40 Å, 2 Mn at 2.03 Å and 4 Y at 2.65 Å", "C2": "2 Mn at 1.86 Å (94° apart) and 4 Y (2 at 2.52, 1 at 2.61 and 1 at 2.67 Å)"}, "lowest_mixture_of_other_formulas": [{"formula": "Y10Mn13C18", "space_group": "I-43m", "share_of_atoms": 0.773, "formation_energy_eV_per_atom": -0.353, "structure_is_from": "the Materials Project"}, {"formula": "Y12Mn5C15", "space_group": "P-62m", "share_of_atoms": 0.213, "formation_energy_eV_per_atom": -0.444, "structure_is_from": "the Materials Project"}, {"formula": "Mn", "share_of_atoms": 0.014}], "energy_above_that_mixture_meV_per_atom": -5}, "structure": {"cell": {"a": 10.227}, "sites": [["Y", "2a", 0, 0, 0], ["Y", "8c", 0.2054, 0.2054, 0.2054], ["Y", "12d", 0.25, 0.5, 0], ["Mn", "24g", 0.0798, 0.0798, 0.7317], ["C", "12e", 0.4318, 0, 0], ["C", "24g", 0.2432, 0.2432, 0.4604]], "relaxed_in": "r²SCAN", "before_relaxation": {"source": "a guess, made by putting other elements into another crystal's structure, and relaxing or resizing it with learned potentials", "space_group": "I-43m", "cell": {"a": 10.174}, "sites": [["Y", "2a", 0, 0, 0], ["Y", "8c", 0.2039, 0.2039, 0.2039], ["Y", "12d", 0.25, 0.5, 0], ["Mn", "24g", 0.0823, 0.0823, 0.7303], ["C", "12e", 0.4302, 0, 0], ["C", "24g", 0.2412, 0.2412, 0.4588]]}}, "notes_on_the_results": {"notes": ["The hull is built from a list of measured and predicted phases of these elements, in the same method. Most of those were relaxed by a learned potential and then loosely by DFT, which in a few left the potential's cell as it was. Where a further search of such a phase's structure and magnetic order ended lower and lowers the hull, that result counts.", "Through its 6 C, Y2 shares edges with 6 Y and 3 Mn, and corners with 6 Y (Y–C–Y 175°) and 6 Mn. Through its 8 C, Y3 shares faces with 4 Y, edges with 6 Y and 4 Mn, and corners with 8 Mn. Through its 3 C, Mn shares edges with 3 Y, and corners with 6 Y and 3 Mn (Mn–C–Mn 69 to 94°).", "The relaxed crystal is itself among the listed phases, one built by analogy with a form of Dy₁₁Mn₁₂C₁₈.", "The magnetic order is undecided, since the runs disagree on how the lowest states rank.", "In its magnetic order, a distortion shifts atoms by up to 0.07 Å, which is averaged out in the structure that is given."]}, "run_times": {"relaxation_and_ground_state": ["The learned potential PET-OMat, first guess at the structure, which DFT may not use (41 atoms): 16 s on 4 vCPUs (Intel Xeon).", "r²SCAN single point (41 atoms, 3×3×3 k-mesh, spin-polarised): 24 s on 4 vCPUs (AMD EPYC).", "r²SCAN single point, 48 runs: from 12 s to 5.7 min (both of those: 41 atoms, 5×5×5 k-mesh, spin-polarised, light settings) on 16 vCPUs, summing to 78 min.", "r²SCAN relaxation, 10 runs (41 atoms, spin-polarised): from 54 s (192 k-points, 2 steps) to 4.3 min (5×5×5 k-mesh, 7 steps) on 16 vCPUs, summing to 23 min.", "r²SCAN single point, with its SCF unconverged (41 atoms, 5×5×5 k-mesh, spin-polarised, light settings): 17 min on 16 vCPUs (AMD EPYC).", "r²SCAN single point (41 atoms, 5×5×5 k-mesh, spin-polarised, light settings): 12 min on 32 vCPUs (Intel Xeon).", "r²SCAN single point with band energies (41 atoms, 192 k-points, bands at 145 k-points, spin-polarised): 2.6 min on 16 vCPUs (AMD EPYC).", "Together these used 39 vCPU-hours."]}}